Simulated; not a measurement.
{"formula": "SnGeO4", "space_group": "I4_1md", "property": "band gap", "method": {"name": "HSE06, without phonons or spin–orbit coupling, but for the values that name the coupling", "program": "dft", "known_error": "In our tests on 31 oxides and halides of Zn, Cd, Ga, In, Ge, Sn or Sb, HSE06's gap was nearly always narrower than the measured one, by 0.55 eV on average."}, "notes": ["The change that spin–orbit coupling makes to the gap is from HSE06 made self-consistent with it."], "structure": {"cell": {"a": 6.506, "c": 6.074}, "sites": [["Sn", "4a", 0, 0, 0], ["Ge", "4a", 0, 0, 0.497], ["O", "8b", 0, 0.1902, 0.2671], ["O", "8b", 0, 0.1944, 0.7327]], "relaxed_in": "r²SCAN", "starting_structure": "a calculated one from the Alexandria database"}, "values": {"band_gap_eV": 3.06, "gap_type": "direct", "valence_top_at": "Γ", "conduction_bottom_at": "Γ", "least_direct_gap_eV": 3.06, "band_gap_with_spin_orbit_eV": 3.06, "least_direct_gap_with_spin_orbit_eV": 3.06}, "ground_state": {"method": "r²SCAN", "program": "dft", "energy_above_hull_meV_per_atom": 50, "band_gap_eV": 1.92, "band_gap_with_spin_orbit_eV": 1.93, "magnetic_order": "none"}, "run_times": {"this_property": ["HSE06 single point, 2 runs (12 atoms): 6 s (3×3×3 k-mesh) and 12 s (4×4×4 k-mesh) on 16 vCPUs (AMD EPYC).", "HSE06+SOC single point (12 atoms, 3×3×3 k-mesh): 30 s on 16 vCPUs (AMD EPYC).", "Together these used 13 vCPU-minutes."]}}